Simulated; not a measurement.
{"material": "amorphous Si₆₆Mg₃₄ oxide", "nominal_atomic_percent": {"Mg": 12.78, "O": 62.41, "Si": 24.81}, "how_its_cells_were_made": "The learned potential PET-MAD-S 1.6 cooled 6 melts of about 101 atoms (starting temperature 3600 to 4200 K) at 79 to 91 K/ps, with its pressure corrected to DFT's, to 45% of their starting temperature, and then to 300 K in a few ps. VASP, in r²SCAN+rVV10 without spin, then relaxed each glass's atoms and volume at 0 K. Springs kept the hot anions from pairing. So fast a quench leaves more disorder than a real glass has, and the composition may really crystallise or unmix.", "cell": "Number 6 of 6. One cell's values scatter about the glass's.", "atoms_in_the_cell": {"Mg": 12, "O": 62, "Si": 25}, "structure": {"method": "A learned potential's quench, last relaxed in r²SCAN+rVV10 by our DFT code.", "cubic_cell_side_angstrom": 10.874, "positions_angstrom": {"Mg": [[1.17, 8.63, 0.5], [9.14, 9.61, 1.66], [9.35, 6.87, 1.7], [8.67, 2.2, 4.61], [8.17, 4.97, 9.17], [1.13, 8.95, 8.46], [8.31, 4.25, 1.3], [9.29, 7.66, 7.02], [2.93, 6.58, 9.42], [1.65, 3.82, 9.68], [2.48, 3.87, 2.26], [4.78, 4.12, 7.99]], "O": [[9.27, 2.44, 0.45], [1.17, 5.74, 9.71], [6.58, 8.84, 4.48], [8.62, 9.16, 8.63], [2.1, 2.23, 5.78], [9.72, 5.29, 0.32], [8.85, 6.74, 8.74], [6.84, 2.47, 1.2], [0.49, 2.11, 9.61], [2.99, 7.76, 0.09], [7.08, 2.44, 6.06], [2.69, 3.75, 8.06], [10.4, 5.74, 4.44], [0.32, 8.12, 6.84], [5.1, 1.94, 7.75], [5.67, 0.33, 5.67], [2.03, 8.01, 4.78], [8.67, 8.15, 0.33], [8.9, 9.09, 5.73], [9.81, 0.09, 7.1], [9.13, 3.33, 8.82], [8.19, 6.84, 5.2], [8.06, 0.21, 1.61], [9.19, 0.67, 9.54], [0.9, 3.44, 3.77], [4.67, 0.98, 1.74], [4.6, 8.93, 6.15], [4.48, 10.13, 3.71], [6.16, 4.64, 4.87], [1.92, 5.72, 3.48], [6.71, 4.61, 7.54], [1.61, 1.34, 0.88], [5.42, 1.26, 10.18], [8.87, 8.3, 3.1], [0.2, 10.07, 1.69], [5.0, 9.1, 1.27], [4.09, 6.25, 4.78], [10.47, 1.59, 5.18], [0.48, 6.92, 1.3], [3.01, 8.05, 8.18], [1.47, 4.78, 5.94], [5.01, 6.29, 1.01], [2.19, 9.88, 6.68], [7.25, 0.39, 7.79], [10.82, 8.25, 9.78], [1.37, 4.3, 0.79], [2.71, 10.11, 1.85], [8.35, 5.53, 2.82], [2.97, 1.59, 9.5], [3.99, 3.9, 3.4], [0.23, 9.98, 4.92], [3.49, 7.61, 2.65], [4.05, 4.01, 6.06], [4.47, 5.28, 9.54], [4.62, 3.54, 0.59], [6.89, 4.83, 10.72], [1.56, 1.0, 3.42], [1.46, 10.33, 9.83], [4.26, 10.42, 8.33], [8.55, 4.28, 5.37], [8.69, 2.72, 2.81], [8.46, 0.3, 4.6]], "Si": [[0.89, 4.94, 4.45], [8.79, 5.57, 4.35], [2.9, 6.95, 3.95], [3.59, 9.28, 7.35], [1.15, 8.96, 5.75], [1.01, 1.97, 4.58], [4.15, 7.68, 1.18], [4.3, 10.31, 2.12], [1.4, 0.18, 2.03], [1.59, 0.98, 10.15], [5.31, 5.01, 0.03], [6.3, 1.23, 6.81], [2.5, 3.63, 6.5], [8.71, 10.73, 8.25], [5.38, 9.77, 4.99], [9.68, 2.2, 9.77], [5.37, 2.06, 0.74], [9.69, 10.67, 5.47], [4.4, 1.01, 8.97], [8.12, 8.39, 4.5], [0.46, 5.62, 0.33], [9.24, 8.01, 9.71], [4.56, 4.69, 4.63], [8.27, 1.74, 1.61], [7.08, 4.09, 6.08]]}}, "density": {"method": "The volume that VASP's r²SCAN+rVV10 gave after the learned potential's quench.", "known_error": "It was 4% from the measured density (root mean square) in 45 oxide glasses and dense films.", "g_per_cm3": 2.56}, "thermal_conductivity": {"method": "Calculated by the harmonic theory of Allen and Feldman, in r²SCAN+rVV10 without spin, by our plane-wave PAW DFT code. That relaxed the cell's atoms again at its volume, to 0.003 eV/Å, and found its force constants by perturbation theory, at 500 eV and Γ. They were interpolated to 4×4×4 wavevectors, with the long-ranged forces of the Born charges. A mode's diffusivity sums its couplings to the others by the heat flux, and we gave that sum's delta function a Gaussian's standard deviation of 1.5 meV, which is four spacings of the lower half of the modes. The modes have Bose–Einstein statistics, and the structure is frozen at every temperature. Anharmonicity, the long free paths of sound waves, any electrons' heat and a film's interfaces are left out.", "known_error": "It usually reads low, and it failed its check on films. For about 55 bulk oxide glasses at room temperature, it gave a median 0.8 of the measured value, and 0.65 to 1.1 for eight in ten. About a quarter of those were measured as diffusivities, which we multiplied by our own heat capacities. For 19 oxide and nitride films the median was 0.8 too, but that range was 0.5 to 1.6, and it predicted the changes between one laboratory's films no better than assuming none. In–Zn and In–Ga–Zn oxides read 0.45 to 0.75, and no oxide of Hf or Zr could be checked. Other temperatures are nearly unchecked, and the cold values can be much lower still, as Si₃N₄'s was at 100 K.", "at_300_k_w_per_m_k": 1.05, "along_x_y_and_z_at_300_k_w_per_m_k": [1.01, 1.05, 1.07], "by_temperature_w_per_m_k": {"100 K": 0.497, "150 K": 0.712, "200 K": 0.863, "250 K": 0.969, "300 K": 1.05, "400 K": 1.15, "500 K": 1.21, "600 K": 1.25}}, "dielectric_response": {"method": "Perturbation theory in r²SCAN+rVV10 by our DFT code, on a shifted 2×2×2 mesh, with the ions' part from the harmonic modes at Γ. One soft mode can dominate that part in a cell.", "known_error": "These weren't themselves checked against measurements. In 356 oxide cells both constants were a median 2% above those of a method in VASP, whose static constant erred by about 25% against measured oxides. That one was 1.6 to 1.8 times too high for five of nine films with much La or Zr, and only 0.4 to 0.6 of the four highest measured constants, those of Nb₂O₅, SrTa₂O₆, LaLuO₃ and a bismuth borate.", "electronic_dielectric_constant": 2.4, "static_dielectric_constant": 6.24, "mean_born_charges_e": {"Mg": 2.0, "O": -1.66, "Si": 3.16}}, "run_times": ["r²SCAN+rVV10 relaxation, perturbation theory with a field and Allen–Feldman sums in our DFT code (99 atoms): 409 s on 16 vCPUs (AMD EPYC)."]}